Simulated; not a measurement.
{"formula": "C14H17F2NO4", "space_group": "P-1", "property": "band gap", "method": {"name": "HSE06, without phonons or spin–orbit coupling, but for the values that name the coupling", "program": "dft", "known_error": "In our tests on crystals of molecules or rare-gas atoms, HSE06's gap was 2 to 4.6 eV narrower than our G₀W₀'s and 3.8 narrower than one measured band gap, though 0.3 above one edge of absorption."}, "notes": ["Coordinates of k are in the reciprocal axes of the conventional cell."], "structure": {"cell": {"a": 7.858, "b": 8.498, "c": 10.286, "alpha": 90.5, "beta": 107.16, "gamma": 103.98}, "sites": [["C", "2i", 0.0055, 0.4065, 0.2582], ["C", "2i", 0.0256, 0.1972, 0.1189], ["C", "2i", 0.0399, 0.3816, 0.61], ["C", "2i", 0.1502, 0.2974, 0.5838], ["C", "2i", 0.2981, 0.0545, 0.7499], ["C", "2i", 0.3041, 0.5502, 0.7847], ["C", "2i", 0.3272, 0.8468, 0.2701], ["C", "2i", 0.3528, 0.3328, 0.6517], ["C", "2i", 0.3587, 0.3042, 0.8986], ["C", "2i", 0.3569, 0.9632, 0.6497], ["C", "2i", 0.3868, 0.7549, 0.1702], ["C", "2i", 0.4038, 0.2356, 0.7788], ["C", "2i", 0.4201, 0.5122, 0.7001], ["C", "2i", 0.437, 0.0246, 0.2981], ["H", "2i", 0.0709, 0.9037, 0.9513], ["H", "2i", 0.1062, 0.6444, 0.4416], ["H", "2i", 0.113, 0.1526, 0.2061], ["H", "2i", 0.1116, 0.277, 0.068], ["H", "2i", 0.1497, 0.043, 0.7134], ["H", "2i", 0.1793, 0.837, 0.2275], ["H", "2i", 0.278, 0.8362, 0.6352], ["H", "2i", 0.3273, 0.0003, 0.8474], ["H", "2i", 0.3052, 0.6285, 0.1492], ["H", "2i", 0.3213, 0.0104, 0.5492], ["H", "2i", 0.3535, 0.675, 0.8294], ["H", "2i", 0.344, 0.7882, 0.3659], ["H", "2i", 0.3613, 0.8103, 0.0729], ["H", "2i", 0.3957, 0.0889, 0.3715], ["H", "2i", 0.4199, 0.3076, 0.5776], ["H", "2i", 0.4069, 0.085, 0.2034], ["H", "2i", 0.4349, 0.4533, 0.2399], ["O", "2i", 0.0877, 0.7176, 0.837], ["O", "2i", 0.1715, 0.4477, 0.3077], ["O", "2i", 0.3213, 0.4516, 0.8998], ["O", "2i", 0.3607, 0.2324, 1], ["N", "2i", 0.1134, 0.5179, 0.7059], ["F", "2i", 0.0777, 0.1713, 0.4862], ["F", "2i", 0.3991, 0.6069, 0.5896]], "relaxed_in": "r²SCAN+rVV10", "starting_structure": "a measured one from the Crystallography Open Database"}, "values": {"band_gap_eV": 5.25, "gap_type": "indirect, but nearly direct", "valence_top_at": "zone-boundary point k = (0.5, 0, 0)", "conduction_bottom_at": "zone-boundary point k = (0, 0.5, −0.5)", "least_direct_gap_eV": 5.27, "least_direct_gap_at": "zone-boundary point k = (0, 0, 0.5)", "band_gap_with_spin_orbit_eV": 5.25}, "ground_state": {"method": "r²SCAN+rVV10", "program": "dft", "energy_above_hull_meV_per_atom": 232, "band_gap_eV": 4.16, "magnetic_order": "none"}, "notes_on_the_results": {"notes": ["Spin–orbit coupling doesn't change the gap in r²SCAN on this structure, and so is taken not to change HSE06's.", "The remaining notes are on the crystal's structure and ground state.", "Its volume ends 9% smaller than in the measured structure from which it began. The calculation leaves out thermal and zero-point expansion."]}, "run_times": {"this_property": ["HSE06 single point with band energies (76 atoms, 12 k-points, bands at 6 k-points): 21 s on 32 vCPUs (AMD EPYC).", "r²SCAN single point, 2 runs (76 atoms): 9 s (18 k-points) and 60 s (75 k-points) on 16 vCPUs (Intel Xeon).", "r²SCAN single point with band energies, 2 runs (76 atoms, 18 k-points): 30 s (bands at 37 k-points) and 44 s (bands at 78 k-points) on 16 vCPUs (Intel Xeon).", "r²SCAN+SOC single point with band energies (76 atoms, 18 k-points, with a search for the band edges over many further k-points): 51 s on 16 vCPUs (Intel Xeon).", "Together these used 63 vCPU-minutes.", "Of these, the runs added for a study of the band edges with spin–orbit coupling (methods run: r²SCAN, r²SCAN+SOC) used 52 vCPU-minutes.", "A calculation may also rest on runs that weren't added for it."]}}